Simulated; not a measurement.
{"formula": "MgAs2S4", "space_group": "C2/m", "property": "effective masses", "method": {"name": "r²SCAN+rVV10 without spin–orbit coupling or phonons, as the bare bands' conductivity masses, averaged over each edge's carriers at 300 K", "program": "The DFT code and BoltzTraP2 26.3.1", "known_error": "In our tests against HSE06 with spin–orbit coupling, r²SCAN's mean masses were 8% off for the electrons of 12 semiconductors and 13% off for the holes of nine, which were mostly too light."}, "notes": ["A carrier's mass is the harmonic mean over directions.", "The distance to the next band is the least at one k-point, among the states within 0.1 eV of the edge.", "Coordinates of k are in the reciprocal axes of the conventional cell."], "caution": "The crystal's structure or ground state is in some doubt; see the notes after the results.", "values": {"electron_mass_mₑ": 0.38, "electron_masses_by_direction_mₑ": {"along b": 0.15, "at 8° from the normal to the ab plane": 1.3, "at 8° from a": 3.0}, "electron_density_of_states_mass_mₑ": 0.79, "effective_density_of_conduction_states_at_300_K_per_cm3": 1.8e+19, "conduction_bottom_at": "Γ", "distance_to_the_next_conduction_band_eV": 1.47, "hole_mass_mₑ": 0.73, "hole_masses_by_direction_mₑ": {"at 21° from c": 0.42, "along b": 0.75, "at 14° from [101]": 2.5}, "hole_density_of_states_mass_mₑ": 1.4, "effective_density_of_valence_states_at_300_K_per_cm3": 4.4e+19, "valence_top_at": "near k = (0, 0.07, 0)", "distance_to_the_next_valence_band_eV": 0.33}, "structure": {"cell": {"a": 15.649, "b": 3.544, "c": 5.628, "beta": 103.86}, "sites": [["Mg", "2a", 0, 0, 0], ["As", "4i", 0.3111, 0, 0.8886], ["S", "4i", 0.1486, 0, 0.341], ["S", "4i", 0.4248, 0, 0.2056]], "relaxed_in": "r²SCAN+rVV10", "starting_structure": "a calculated one from the Alexandria database"}, "ground_state": {"method": "r²SCAN+rVV10", "program": "dft", "energy_above_hull_meV_per_atom": 53, "magnetic_order": "none"}, "notes_on_the_results": {"notes": ["The remaining notes are on the crystal's structure and ground state.", "At its size, the gap in r²SCAN+rVV10 is typically 20 to 40% too narrow, by our tests, and can be under half the real one."]}, "run_times": {"this_property": ["r²SCAN+rVV10 single point with band energies, 5 runs (7 atoms, 150 k-points): from 6 s (bands at 112 k-points) to 11 s (bands at 320 k-points) on 16 vCPUs (AMD EPYC), summing to 45 s.", "BoltzTraP2, band interpolation and Boltzmann transport (7 atoms, 3 bands, 612 irreducible k-points): 12 s on 4 vCPUs (AMD EPYC).", "Together these used 13 vCPU-minutes."]}}